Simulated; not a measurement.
{"formula": "ZrInSn", "space_group": "Cmcm", "property": "relaxed structure and formation energy", "method": {"name": "r²SCAN", "program": "dft", "known_error": "On alloys and other crystals with few anions or none in our tests, it missed measured formation enthalpies by 0.05 eV per atom and volumes by 1.5% on average. Its competing phases and elements may have used any of our builds. Put on one zero, their energies agreed within 0.13 meV per atom in nine of ten, but about one magnetic run in fifty ended in another state."}, "notes": ["A learned potential took the relaxation's first steps, and DFT finished it. No distortion of lower symmetry was looked for, except any that an order of spins or orbitals brings, so the crystal may be unstable against one.", "The values with spin–orbit coupling rest on a further run, with no atom moved. All the others leave it out.", "The hull is built from a list of measured and predicted phases of these elements, in the same method. Most of those were relaxed by a learned potential and then loosely by DFT, which in a few left the potential's cell as it was.", "In our tests the cohesive energies of 22 transition metals missed by 0.4 eV per atom on average, and a compound carries its elements' errors in proportion.", "The states at the Fermi level are averaged over about 0.1 eV.", "Our list of phases has no other structure of this formula, so none was compared.", "r²SCAN puts grey tin, the reference for Sn, about 0.1 eV per atom too far below white tin, the metal (against the real difference in Mehl et al., arXiv:2010.07168). So a metal's formation energy can be about 0.1 eV too high for each Sn atom, as our fit to measured intermetallics also finds, with a wide scatter. That changes its energy above the hull only where elemental Sn is a competing phase."], "values": {"formation_energy_eV_per_atom": -0.42, "energy_above_hull_meV_per_atom": 6, "cohesive_energy_eV_per_atom": 4.2, "band_gap_eV": 0.0, "states_at_fermi_level_per_eV_per_atom": 0.46, "unenhanced_sommerfeld_coefficient_mJ_per_K2_per_mol_of_atoms": 1.08, "density_g_per_cm3": 7.91, "volume_Å3_per_atom": 22.71, "magnetic_order": "none", "formation_energy_with_spin_orbit_eV_per_atom": -0.423, "band_gap_with_spin_orbit_eV": 0.0, "states_at_fermi_level_with_spin_orbit_per_eV_per_atom": 0.46, "dimensions_of_bonding": 3, "is_polar": false, "nearest_neighbours_Å": {"In–In": 2.96, "Zr–Sn": 2.98}, "neighbours": {"Zr": "6 Sn (4 at 2.98 and 2 at 3.28 Å), 4 In (2 at 3.19 and 2 at 3.28 Å) and 2 Zr at 3.55 Å [distorted cuboctahedron]", "In": "4 In at 2.96 Å, 4 Zr (2 at 3.19 and 2 at 3.28 Å) and 4 Sn (2 at 3.43 and 2 at 3.54 Å) [distorted cuboctahedron]", "Sn": "6 Zr (4 at 2.98 and 2 at 3.28 Å), 2 Sn at 3.05 Å and 4 In (2 at 3.43 and 2 at 3.54 Å) [distorted cuboctahedron]"}, "lowest_mixture_of_other_formulas": [{"formula": "ZrIn3", "space_group": "I4/mmm", "share_of_atoms": 0.444, "formation_energy_eV_per_atom": -0.335, "structure_is_from": "the Materials Project"}, {"formula": "ZrSn2", "space_group": "Fddd", "share_of_atoms": 0.389, "formation_energy_eV_per_atom": -0.434, "structure_is_from": "the Materials Project"}, {"formula": "Zr5Sn4", "space_group": "P6_3/mcm", "share_of_atoms": 0.167, "formation_energy_eV_per_atom": -0.65, "structure_is_from": "the Materials Project"}], "energy_above_that_mixture_meV_per_atom": 6}, "structure": {"cell": {"a": 4.169, "b": 15.58, "c": 4.197}, "sites": [["Zr", "4c", 0, 0.0919, 0.25], ["In", "4c", 0, 0.7541, 0.25], ["Sn", "4c", 0, 0.429, 0.25]], "relaxed_in": "r²SCAN", "before_relaxation": {"source": "a calculated one from the Alexandria database", "space_group": "Cmcm", "cell": {"a": 4.185, "b": 15.604, "c": 4.23}, "sites": [["Zr", "4c", 0, 0.0915, 0.25], ["In", "4c", 0, 0.7536, 0.25], ["Sn", "4c", 0, 0.4284, 0.25]]}}, "notes_on_the_results": {"notes": ["The formation energy is relative to ω-Zr (lower in r²SCAN than its usual form), tetragonal In and grey Sn.", "The relaxed crystal is itself among the listed phases, one from Alexandria.", "No lower state came from starting with parallel or opposed spins."]}, "run_times": {"relaxation_and_ground_state": ["The learned potential PET-MAD, first guess at the structure, which DFT may not use (6 atoms): 16 s on 4 vCPUs (AMD EPYC).", "r²SCAN single point, 9 runs: from 9 s (6 atoms, 64 k-points, spin-polarised) to 21 s (12 atoms, 140 k-points, spin-polarised, light settings) on 4 vCPUs (AMD EPYC), summing to 2.2 min.", "r²SCAN single point, 3 runs (12 atoms, 144 k-points, spin-polarised, light settings): 8 to 13 s each on 16 vCPUs (AMD EPYC), summing to 31 s.", "r²SCAN relaxation (6 atoms, 270 k-points, 5 steps): 18 s on 4 vCPUs (AMD EPYC).", "r²SCAN relaxation (6 atoms, 672 k-points, 6 steps): 15 s on 16 vCPUs (AMD EPYC).", "r²SCAN single point with band energies (6 atoms, 336 k-points, bands at 302 k-points): 9 s on 16 vCPUs (AMD EPYC).", "r²SCAN single point with density of states (6 atoms, 189 k-points, 1,512-point k-mesh for the density of states): 15 s on 4 vCPUs (AMD EPYC).", "r²SCAN+SOC single point with density of states (6 atoms, 189 k-points, 1,512-point k-mesh for the density of states): 21 s on 16 vCPUs (AMD EPYC).", "Together these used 32 vCPU-minutes."]}}